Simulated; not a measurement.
{"formula": "Pb6O4(BO3)(NO3)", "space_group": "Pmmn", "property": "surface energy and band edges", "of": {"face": "(0 1 1)", "termination": "O, with O at 0.38 Å beneath it as cut"}, "method": {"name": "r²SCAN+rVV10 on a slab, with HSE06 for the band edges that are marked so", "program": "dft", "known_error": "In our tests on ten faces, ionisation energies were on average 0.4 eV off in HSE06 and 0.8 in r²SCAN, and up to 1.1 and 1.7 too low (MgO), and seven faces' affinities 0.3 and 0.4 eV off on average, and up to 0.9 and 1.2; the surface energy is untested."}, "notes": ["The band edges are the crystal's own, and leave out the face's states in the gap.", "Layers, chains or molecules can stay where the learned potential left them, with forces under the limit, so the outer atoms' moves are unsure.", "The cut isn't flat, but goes round some atoms.", "The cut breaks 2.4 Pb–O (2.27 Å) bonds per nm², for the two new faces together.", "The slab is bare and stoichiometric. A learned potential (PET-OMat) chose its cut and starting positions, from which r²SCAN+rVV10 relaxed it, with its middle held. A reconstruction may have been missed.", "The remaining notes are on the crystal's structure and ground state.", "The gap in r²SCAN+rVV10 is typically 20 to 30% too narrow, by our tests."], "structure": {"origin_choice": 2, "cell": {"a": 5.714, "b": 9.388, "c": 11.271}, "sites": [["Pb", "2a", 0.25, 0.25, 0.1324], ["Pb", "2b", 0.25, 0.75, 0.6445], ["Pb", "4e", 0.25, 0.0096, 0.38], ["Pb", "4e", 0.25, 0.0573, 0.8223], ["B", "2a", 0.25, 0.25, 0.5731], ["N", "2b", 0.25, 0.75, 0.0923], ["O", "2a", 0.25, 0.25, 0.4486], ["O", "2b", 0.25, 0.75, 0.205], ["O", "4e", 0.25, 0.1199, 0.6281], ["O", "4e", 0.25, 0.634, 0.0378], ["O", "8g", 0.0024, 0.1023, 0.2449]], "relaxed_in": "r²SCAN+rVV10", "starting_structure": "a measured one from the Crystallography Open Database", "slab": {"atoms": 108, "thickness_A": 21.6, "surface_cell": {"a": 5.71, "b": 14.67, "gamma": 90.0}}}, "values": {"surface_energy_J_per_m2": 0.5, "ionisation_energy_eV": 5.9, "electron_affinity_eV": 3.51, "ionisation_energy_hse06_eV": 6.23, "electron_affinity_hse06_eV": 3.06, "gap_at_face_eV": 2.2, "filled_surface_states_above_valence_top_eV": 0.19, "tensile_surface_stress_averaged_over_directions_N_per_m": -0.1, "outer_atoms_move_out_from_slab_middle_A": {"O": -0.25}}, "ground_state": {"method": "r²SCAN+rVV10", "program": "dft", "energy_above_hull_meV_per_atom": 0, "magnetic_order": "none"}, "notes_on_the_results": {"notes": ["The values leave out spin–orbit coupling, which takes the crystal's gap from 2.39 to 2.43 eV, and can move both band edges."]}, "run_times": {"this_property": ["The learned potential PET-OMat, first guess at the structure, which DFT may not use (36 atoms): 13 s on 4 vCPUs (AMD EPYC).", "The learned potential PET-OMat, screening and relaxations of candidate slabs, 3 runs (at most 128 atoms): from 2.9 min (1 face) to 21 min (12 faces) on 16 vCPUs (AMD EPYC), summing to 32 min.", "r²SCAN+rVV10 relaxation in a fixed cell, 8 runs (6 k-points, cell with vacuum): from 18 s (36 atoms, 6 steps) to 5.8 min (108 atoms, 13 steps) on 16 vCPUs, summing to 15 min.", "r²SCAN+rVV10 single point, 13 runs: from 13 s (36 atoms, 24 k-points) to 94 s (108 atoms, 8 k-points, cell with vacuum) on 16 vCPUs, summing to 8.2 min.", "r²SCAN+rVV10 single point (36 atoms, 6 k-points, cell with vacuum): 23 s on 4 vCPUs (AMD EPYC).", "r²SCAN+rVV10 single point with band energies, 4 runs (cell with vacuum): from 68 s (72 atoms, 12 k-points, bands at 18 k-points) to 6.3 min (108 atoms, 8 k-points, bands at 22 k-points) on 16 vCPUs, summing to 11 min.", "r²SCAN+rVV10 single point with band energies, 2 runs (36 atoms, bands at 1 k-point): 17 s (16 k-points) and 21 s (18 k-points) on 4 vCPUs.", "HSE06 single point with band energies (36 atoms, 16 k-points, bands at 1 k-point): 19 s on 32 vCPUs (AMD EPYC).", "HSE06 single point, 3 runs (cell with vacuum): from 69 s (36 atoms, 6 k-points) to 4.0 min (72 atoms, 3 k-points) on 16 vCPUs, summing to 7.1 min.", "Together these used 20 vCPU-hours.", "These runs were for 4 cuts of its faces together."]}}